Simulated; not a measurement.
{"formula": "Y4Al4O11", "space_group": "Pm", "property": "band gap under pressure", "method": {"name": "r²SCAN, from cells of slightly less and more volume with the shape and atoms relaxed, at 0 K", "program": "dft", "known_error": "In our tests of r²SCAN on nine mostly stiff crystals without moments, the gap's dE/d ln V was on average 1.0 eV from the measured one and its dE/dP 7 meV per GPa, though a soft crystal's error per GPa can be many times that."}, "notes": ["The remaining notes are on the crystal's structure and ground state.", "The gap in r²SCAN is typically 20 to 30% too narrow, by our tests."], "values": {"gap_slope_with_pressure_meV_per_GPa": 7.8, "gap_slope_with_log_volume_eV": -1.46, "least_direct_gap_slope_with_log_volume_eV": -1.65, "hydrostatic_bulk_modulus_GPa": 188}, "structure": {"cell": {"a": 5.176, "b": 7.346, "c": 5.321, "beta": 90.16}, "sites": [["Y", "1a", 0, 0, 0], ["Y", "1a", 0.4789, 0, 0.5011], ["Y", "1b", 0.4996, 0.5, 0.6038], ["Y", "1b", 0.9801, 0.5, 0.1088], ["Al", "2c", 0.4905, 0.2509, 0.0527], ["Al", "2c", 0.9896, 0.2525, 0.554], ["O", "1a", 0.571, 0, 0.075], ["O", "1a", 0.9085, 0, 0.5735], ["O", "1b", 0.4084, 0.5, 0.0314], ["O", "2c", 0.1967, 0.2087, 0.2599], ["O", "2c", 0.2845, 0.208, 0.7585], ["O", "2c", 0.6969, 0.2939, 0.3463], ["O", "2c", 0.7841, 0.2918, 0.8473]], "relaxed_in": "r²SCAN", "starting_structure": "a calculated one from the Open Quantum Materials Database"}, "ground_state": {"method": "r²SCAN", "program": "dft", "energy_above_hull_meV_per_atom": 81, "band_gap_eV": 2.27, "magnetic_order": "none"}, "notes_on_the_results": {"notes": ["With 2% less and more volume (steps of 0.02 in ln V), and the shape and atoms relaxed, the pressure changes by +3.92 and −3.61 GPa, which is a bulk modulus of 188 GPa. Each 1% of volume changes a by 0.25%, b by 0.38% and c by 0.37%, and the angles too.", "The r²SCAN gap changes by +29 meV when squeezed and by −29 meV when stretched, so dE/d ln V is −1.46 eV and dE/dP is 7.8 meV per GPa.", "The least direct gap changes by +33 meV when squeezed and by −33 meV when stretched, so its dE/d ln V is −1.65 eV and its dE/dP is 8.8 meV per GPa."]}, "run_times": {"this_property": ["r²SCAN relaxation in a fixed cell, 7 runs (19 atoms, 200 k-points): from 19 s (3 steps) to 30 s (5 steps) on 16 vCPUs (AMD EPYC), summing to 3.0 min.", "r²SCAN single point with band energies, 3 runs (19 atoms, 54 k-points, bands at 58 k-points): 9 to 14 s each on 16 vCPUs (AMD EPYC), summing to 32 s.", "Together these used 56 vCPU-minutes."]}}